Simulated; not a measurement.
{"formula": "Fe3Cm(BO3)4", "space_group": "R32", "property": "magnetic ground state among collinear orders", "method": {"name": "r²SCAN+U (U = 2.5 eV on Fe)", "program": "dft", "known_error": "On oxides and halides with a U in our tests, it told rightly whether a magnet has a net moment or is an antiferromagnet in 158 of 184, missed measured ordered moments by 0.3 μB on average, and gave an order to 10 of 11 that really have none."}, "notes": ["The moments are spins alone, and a site's is that within a sphere whose radius is about 0.4 of its atom's shortest bond.", "A label such as O3 counts that element's sites, in the structure's order.", "The values with spin–orbit coupling rest on a further run, with no atom moved and the spins started along c. All the others leave it out.", "Nearly all the compounds of Cm from which the hull is built are copies of like elements' compounds, so a missing competing phase is likelier than usual.", "In our tests on oxides, the gap in r²SCAN with a U missed measured ones by 0.5 eV on average, and was about as often too wide as too narrow.", "With spin–orbit coupling a gap in r²SCAN+U is usually too narrow, so it needn't be nearer the real one than the gap without."], "caution": "Some of these results are doubtful; see the notes after them.", "structure": {"cell": {"a": 9.607, "c": 7.625}, "sites": [["Fe", "9d", 0.5493, 0, 0], ["Cm", "3a", 0, 0, 0], ["B", "3b", 0, 0, 0.5], ["B", "9e", 0.448, 0, 0.5], ["O", "9e", 0.5913, 0, 0.5], ["O", "9e", 0.8564, 0, 0.5], ["O", "18f", 0.0244, 0.2131, 0.1844]], "relaxed_in": "r²SCAN+U (U = 2.5 eV on Fe)", "starting_structure": "a guess, made by putting other elements into another crystal's structure, with its cell estimated from like compounds, by learned potentials and a fit to DFT's volumes"}, "values": {"magnetic_order": "antiferromagnetic", "kind_of_order_is_decided_in_this_method": true, "net_moment_μB_per_formula_unit": 0.0, "site_moments_μB": {"Fe": [4.03, -4.03], "Cm": [6.46, -6.46], "O3": [0.07, -0.07]}, "with_spin_orbit": {"sizes_of_spin_moments_μB": {"Fe": 4.03, "Cm": 6.29}}, "without_it_on_the_same_k_points": {"sizes_of_spin_moments_μB": {"Fe": 4.03, "Cm": 6.46}}, "list_of_orders": [{"order": "the ground state's order (spins opposed in all of the Fe–Fe pairs at 3.19 Å and all of the Cm–Fe pairs at 3.79 Å)", "energy_meV_per_magnetic_atom": -21}, {"order": "spins opposed in all of the Fe–Fe pairs at 3.19 Å and 2/3 of the Cm–Fe pairs at 3.79 Å", "energy_meV_per_magnetic_atom": -17.1}, {"order": "spins opposed in 1/3 of the Fe–Fe pairs at 3.19 Å and 2/3 of the Cm–Fe pairs at 3.79 Å", "energy_meV_per_magnetic_atom": -16.0}, {"order": "Cm opposed to Fe (spins opposed in none of the Fe–Fe pairs at 3.19 Å and all of the Cm–Fe pairs at 3.79 Å)", "energy_meV_per_magnetic_atom": -6.7}, {"order": "parallel spins", "energy_meV_per_magnetic_atom": 0}]}, "ground_state": {"method": "r²SCAN+U", "program": "dft", "energy_above_hull_meV_per_atom": 12}, "notes_on_the_results": {"notes": ["By their coarse meshes of k-points, the list's energies can be several meV off.", "Spins are opposed in all of the Fe–Fe pairs at 3.21 Å and in all of the Cm–Fe pairs at 3.79 Å. The spins form alternating (001) layers, 2.5 Å apart.", "This is the lowest state found from ten collinear starts. The list's distances and energies, per Fe or Cm atom, are from rougher runs with fewer k-points, on the structure relaxed from parallel spins. With the two compared states relaxed and with the full k-points, this state lies 21 meV per Fe or Cm atom below parallel spins. The list leaves out further states, from −15.4 up.", "The ground state's band edges weren't searched for again with spin–orbit coupling, so its gap with that may be too wide."]}}